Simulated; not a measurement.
{"formula": "MgV2Ir3", "space_group": "P4/mmm", "property": "relaxed structure and formation energy", "method": {"name": "r²SCAN", "program": "dft", "known_error": "On magnetic metals in our tests, it missed measured formation enthalpies by 0.08 eV per atom and volumes by 2% on average. Its competing phases and elements may have used any of our builds. Put on one zero, their energies agreed within 0.13 meV per atom in nine of ten, but about one magnetic run in fifty ended in another state."}, "notes": ["A learned potential took the relaxation's first steps, and DFT finished it. No distortion of lower symmetry was looked for, except any that an order of spins or orbitals brings, so the crystal may be unstable against one.", "The values with spin–orbit coupling rest on a further run, with no atom moved and the spins started along c. All the others leave it out.", "The hull is built from a list of measured and predicted phases of these elements, in the same method. Most of those were relaxed by a learned potential and then loosely by DFT, which in a few left the potential's cell as it was.", "In our tests the cohesive energies of 22 transition metals missed by 0.4 eV per atom on average, and a compound carries its elements' errors in proportion.", "The states at the Fermi level are averaged over about 0.1 eV.", "A label such as Ir1 counts that element's sites, in the structure's order.", "The formation energy is relative to hcp Mg, bcc V and fcc Ir.", "Our list of phases has no other structure of this formula, so none was compared.", "r²SCAN can give a metal moments that are too large, or that the real one lacks, and can choose the wrong order."], "values": {"formation_energy_eV_per_atom": -0.545, "energy_above_hull_meV_per_atom": 22, "cohesive_energy_eV_per_atom": 5.95, "band_gap_eV": 0.0, "states_at_fermi_level_per_eV_per_atom": 0.56, "unenhanced_sommerfeld_coefficient_mJ_per_K2_per_mol_of_atoms": 1.32, "density_g_per_cm3": 13.7, "volume_Å3_per_atom": 14.2, "magnetic_order": "antiferromagnetic", "kind_of_order_is_decided_in_this_method": true, "net_moment_μB_per_formula_unit": 0.0, "formation_energy_with_spin_orbit_eV_per_atom": -0.539, "band_gap_with_spin_orbit_eV": 0.0, "states_at_fermi_level_with_spin_orbit_per_eV_per_atom": 0.58, "dimensions_of_bonding": 3, "is_polar": false, "nearest_neighbours_Å": {"V–Ir": 2.56, "Mg–Ir": 2.77}, "neighbours": {"Mg": "8 Ir at 2.77 Å and 4 Mg at 2.84 Å [cuboctahedron]", "V": "8 Ir (4 at 2.56 and 4 at 2.68 Å) and 4 V at 2.84 Å [cuboctahedron]", "Ir1": "8 V at 2.68 Å and 4 Ir at 2.84 Å [cuboctahedron]", "Ir2": "4 V at 2.56 Å, 4 Mg at 2.77 Å and 4 Ir at 2.84 Å [cuboctahedron]"}, "shortest_distances_of_other_pairs_Å": {"Mg–V": 3.5}, "lowest_mixture_of_other_formulas": [{"formula": "VIr", "space_group": "Cmmm", "share_of_atoms": 0.5, "formation_energy_eV_per_atom": -0.605, "structure_is_from": "the Materials Project"}, {"formula": "Mg2VIr3", "space_group": "Cmmm", "share_of_atoms": 0.5, "formation_energy_eV_per_atom": -0.529, "structure_is_by_analogy": true}], "energy_above_that_mixture_meV_per_atom": 22}, "structure": {"cell": {"a": 2.839, "c": 10.571}, "sites": [["Mg", "1a", 0, 0, 0], ["V", "2g", 0, 0, 0.3314], ["Ir", "1d", 0.5, 0.5, 0.5], ["Ir", "2h", 0.5, 0.5, 0.181]], "relaxed_in": "r²SCAN", "before_relaxation": {"source": "a calculated one from the Alexandria database", "space_group": "P4/mmm", "cell": {"a": 2.848, "c": 10.696}, "sites": [["Mg", "1a", 0, 0, 0], ["V", "2g", 0, 0, 0.332], ["Ir", "1d", 0.5, 0.5, 0.5], ["Ir", "2h", 0.5, 0.5, 0.1809]]}}, "run_times": {"relaxation_and_ground_state": ["The learned potential PET-OMat, first guess at the structure, which DFT may not use (6 atoms): 9 s on 4 vCPUs (AMD EPYC).", "r²SCAN single point, 8 runs: from 7 s (6 atoms, 128 k-points, spin-polarised) to 25 s (12 atoms, 256 k-points, spin-polarised, light settings) on 4 vCPUs (AMD EPYC), summing to 2.1 min.", "r²SCAN single point, 2 runs (12 atoms, spin-polarised): 12 s (576 k-points) and 16 s (256 k-points, light settings) on 16 vCPUs (AMD EPYC).", "r²SCAN relaxation (6 atoms, 486 k-points, spin-polarised, 5 steps): 9 s on 16 vCPUs (AMD EPYC).", "r²SCAN single point, 4 runs (12 atoms, 256 k-points, spin-polarised, light settings): 99 s to 1.9 min each on 4 vCPUs (AMD EPYC), summing to 7.0 min.", "r²SCAN single point, 3 runs (12 atoms, 256 k-points, spin-polarised, light settings): 18 to 22 s each on 16 vCPUs, summing to 59 s.", "r²SCAN single point with band energies (12 atoms, 576 k-points, bands at 147 k-points, spin-polarised): 23 s on 16 vCPUs (AMD EPYC).", "r²SCAN single point with density of states (12 atoms, 98 k-points, 784-point k-mesh for the density of states, spin-polarised): 14 s on 16 vCPUs (AMD EPYC).", "r²SCAN+SOC single point with density of states (12 atoms, 98 k-points, 784-point k-mesh for the density of states): 41 s on 16 vCPUs (AMD EPYC).", "Together these used 83 vCPU-minutes."]}}